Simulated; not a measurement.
{"formula": "MgGeO3", "space_group": "R-3", "property": "point defect", "of": {"defect": "Al on Mg's site"}, "method": {"name": "HSE06 supercell at one k-point, with the atoms held where r²SCAN left them after a search in PBEsol, and corrected for its size", "program": "VASP 6.6.1, with our DFT code for the band gap and the permittivities, and pydefect 0.10.1 for the correction", "known_error": "Twenty donors' levels were 0.13 eV from measured ones on average, but the eight deeper than 0.1 eV were 0.3 off and the worst 1.2."}, "notes": ["Charges from +1 to −1 were calculated, in a supercell of 80 atoms whose images lie 9.9 Å apart. There, at one mean-value k-point, away from Γ, VASP relaxed eleven defect structures with PBEsol, and then, with r²SCAN, the best at each charge that the defect held. A relaxation stops, often at its first step in the second functional, once it is predicted to gain under 4 meV more in the first or 8 meV in the second, and that gain is counted. One that runs out of steps may have up to 50 meV left. The size correction (after Kumagai and Oba) uses a static permittivity of 10.2.", "Only the nearest neighbours are listed, so longer bonds may be left out.", "The remaining notes are on the crystal's structure and ground state.", "The measured crystal that matches it was made under high pressure, and may be only metastable at normal pressure.", "A real form can lie above another if it is made at high pressure or temperature. DFT can also misrank two forms, as r²SCAN puts rutile above anatase, and hcp Co above bcc.", "The gap in r²SCAN is typically 20 to 30% too narrow, by our tests."], "caution": "Some of these results are doubtful; see the notes after them.", "values": {"host_band_gap_eV": 5.94, "stable_charges": null, "transition_levels": [{"charges": "+1/-1", "above_valence_band_eV": null, "below_conduction_band_eV": null}]}, "structure": {"cell": {"a": 4.943, "c": 13.749}, "sites": [["Mg", "6c", 0, 0, 0.1415], ["Ge", "6c", 0, 0, 0.3463], ["O", "18f", 0.0175, 0.3759, 0.9227]], "relaxed_in": "r²SCAN", "starting_structure": "a measured one from the Crystallography Open Database"}, "ground_state": {"method": "r²SCAN", "program": "our DFT code", "energy_above_hull_meV_per_atom": 9, "magnetic_order": "none"}, "notes_on_the_results": {"notes": ["VASP then ran HSE06 on three of the defect's structures and on the perfect cell, with the atoms held. Those are the states that were stable in r²SCAN or might become so, and the hybrid hasn't tested any other charge. The valence-band top is the perfect cell's highest level, moved by r²SCAN's step from its k-point to the true top, and the gap of 5.9 eV is HSE06's by our DFT code.", "As the Fermi level rises through the gap, the defect's charge seems to go from +1 to −1. (+1/−1) isn't settled: at a charge of 0, the study in r²SCAN, with self-interaction taken out, traps its electron, and the hybrid binds it less than that study does, and by under 0.6 eV if at all, on a structure from that study. Whatever that state's energy, the charges +1 and −1 cross 5.83 eV above the valence-band top and 0.11 eV below the conduction-band bottom, so the donor level is at least that deep. The charge of −1 may not be stable at all, since the state at a charge of 0 may lie lower.", "Counting from the valence-band top, the study from r²SCAN's energies, in the same gap, has (+1/0) at 5.49 eV. That study's energy at a charge of 0 isn't plain r²SCAN's, whose self-interaction tends to spread a carrier. The trapped electron's energy is taken from its orbital, as calculated in the same structure without that carrier. Not all of that study's levels are settled.", "At a charge of +1, it has 6 O at 1.90 to 2.05 Å, where Mg had 6 O at 2.02 to 2.18 Å. At a charge of −1, it has 6 O at 1.92 to 2.01 Å, where Mg had 6 O at 2.02 to 2.18 Å.", "With self-interaction taken out, the study in r²SCAN traps an electron 0.44 eV from the conduction-band bottom, at a charge of 0. Methods can differ by half an eV or more on such a carrier, even on one structure.", "At a charge of −1 the extra electrons spread widely from each of the search's usual starting structures that settled in PBEsol, whose conduction band lies too low. So four distorted starting structures were relaxed again at a k-point where that band lies 0.61 eV higher. The lowest structure that kept those electrons localised was relaxed in r²SCAN at the usual k-point, and kept them there too.", "These further numbers aren't settled. A state at a charge of 0 isn't counted, since a carrier is bound less than in r²SCAN with its self-interaction taken out. If it is counted, then by HSE06's own states, at +1, 0 and −1, (+1/0) lies 0.30 eV inside the conduction band.", "No starting structure put a second electron into the first one's distortion, so a state with two may lie lower than any here, which would deepen its level or add one.", "HSE06 often makes so wide a gap too narrow, by a few tenths of an eV or, in the widest, by over 2 eV, so levels may lie further from one edge or both than is given, and one just inside the true gap may be missed.", "The remaining notes are on the crystal's structure and ground state.", "The crystal lies 9 meV per atom above another structure of this formula, a measured one (COD 9000963) in space group C2/c."]}, "run_times": {"this_property": ["Our DFT code, r²SCAN single point (10 atoms, 100 k-points): 6 s on 4 vCPUs (AMD EPYC).", "Our DFT code, HSE06 single point with band energies (10 atoms, 4×4×4 k-mesh, bands at 2 k-points): 13 s on 16 vCPUs (AMD EPYC).", "Our DFT code, r²SCAN single point with band energies (10 atoms, 6×6×6 k-mesh, bands at 4 k-points): 7 s on 4 vCPUs (AMD EPYC).", "Our DFT code, r²SCAN DFPT Γ-point phonons, permittivity and Born charges with their ground state (10 atoms, 100 k-points, further k-points of its own for the field's response): 8 s on 16 vCPUs (AMD EPYC).", "pydefect, finite-size charge corrections, 17 runs: 2 to 4 s each on 4 vCPUs, summing to 45 s.", "Its runs, timed or not, include those on the perfect crystal, and the semilocal search for the defect's structures."]}}